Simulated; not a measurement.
{"formula": "Hf5Rh6Pd", "space_group": "Immm", "property": "optical response and colour of a metal", "method": {"name": "r²SCAN", "program": "dft", "known_error": "In our tests on 21 metals, its reflectance near 633 nm missed the measured one by 4 percentage points in the median, but by 19 to 28 in copper, TiN and AuAl₂, and in an earlier test by 38 in VN."}, "notes": ["The spectrum is that of independent particles, without local fields or spin–orbit coupling. The free electrons' damping isn't calculated, but taken as 0.1 eV. The transitions between bands are smeared by 0.1 eV, and their lifetimes, which would smooth peaks and dips, are left out.", "A reflectance is a flat surface's at normal incidence, and the colour is that of its mirror reflection in daylight. They and ε are means over polarisations. The film is free-standing and has that mean ε, and the sunlight is AM1.5G. The sphere is far smaller than the wavelength, and a value for a range is a mean over photon energy. The dip is the lowest clear local minimum from 390 to 750 nm, and its place is only rough.", "The lowest plasmon is taken as the first energy at which ε₁ rises through zero with an ε₂ under 2, or under 5 if that zero is sharp. The strongest peak of energy loss can lie far higher. Over 8 eV ε₁ often grazes zero, so the plasmon can be many eV wide, and another zero could have counted. Its energy hasn't been tested against measurement."], "values": {"unscreened_plasma_energy_of_free_electrons_eV": 3.52, "least_unscreened_plasma_energy_over_polarisations_eV": 2.91, "polarisation_of_plasmon_and_onset": "along b", "lowest_plasmon_eV": 11.58, "interband_onset_eV": null, "reflectance_percent": {"450 nm": 43, "550 nm": 44, "633 nm": 48, "650 nm": 49}, "permittivity_at_633_nm": {"ε1": 3.0, "ε2": 16}, "dip_in_reflectance": {"wavelength_nm": 440, "reflectance_percent": 43}, "interband_ε2": {"0.5 eV": 60, "0.75 eV": 34, "1 eV": 30, "1.25 eV": 25, "1.5 eV": 23, "2 eV": 16, "3 eV": 15, "5 eV": 14}, "colour_CIELAB": {"L*": 73, "a*": 1, "b*": 2, "C*": 2}, "sunlight_absorbed_by_an_opaque_piece_percent": 47, "daylight_through_a_10_nm_film_percent": 29, "width_of_hyperbolic_range_eV": 0.0, "absorption_of_a_small_sphere_in_water_um2_per_um3": {"400 to 700 nm": 13, "700 to 1350 nm": 5.6}, "mean_interband_ε2_from_800_to_2500_nm": 31}, "structure": {"cell": {"a": 4.407, "b": 6.93, "c": 13.071}, "sites": [["Hf", "2a", 0, 0, 0], ["Hf", "4i", 0, 0, 0.3592], ["Hf", "4j", 0.5, 0, 0.1784], ["Rh", "4h", 0, 0.2825, 0.5], ["Rh", "8l", 0, 0.2318, 0.1705], ["Pd", "2d", 0.5, 0, 0.5]], "relaxed_in": "r²SCAN", "starting_structure": "a guess, made by putting other elements into another crystal's structure, and relaxing or resizing it with learned potentials"}, "ground_state": {"method": "r²SCAN", "program": "dft", "energy_above_hull_meV_per_atom": 13, "magnetic_order": "none"}, "notes_on_the_results": {"notes": ["The free electrons' plasma energy is 3.52 eV (3.0 along a, 4.4 along b and 2.9 along c). The plasmon is given for light polarised along b, where the crystal conducts best. That polarisation's ε₁ first rises through zero at 1.13 eV, but with an ε₂ of 22 that is too damped to count as a plasmon. The lowest zero that is sharp, or has little loss, is the plasmon at 11.58 eV.", "For light polarised along b, the ε₂ of the transitions between bands is already over 1 at 0.3 eV, the lowest energy that is looked at, so no onset is given. A clear window, in which it stays under 1 just above the plasmon, is looked for only where the plasmon lies under 5 eV.", "At 633 nm, depending on the polarisation, it reflects 48% along a, 46% along b and 48% along c, a contrast of 2 points.", "The absorption of a small sphere of it in water has no strong, clear peak between 0.5 and 5 eV, but rises to 37 μm² per μm³ by 5 eV. The sphere's plasmon needs ε₁ near −3.5 and a small ε₂.", "From 0.81 eV to 1.35 eV, ε₁ is negative for one polarisation and positive for another, and that is the widest of several such stretches. But to count as hyperbolic it has to be larger in size than ε₂ in both, and no such range is 0.05 eV wide. Within that stretch it comes nearest at 1.16 eV, where ε is −2.7 + 31i along a, 0.89 + 22i along b and 3.6 + 29i along c."]}, "run_times": {"this_property": ["r²SCAN single point with independent-particle optics (12 atoms, 320 k-points, 160-point k-mesh for the optics, 247 bands, k·p interpolation between the k-points): 4.6 min on 4 vCPUs (Intel Xeon)."]}}